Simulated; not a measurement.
{"film": "amorphous In–Y oxide (In:Y = 5:1)", "defect": "one H in an oxygen vacancy", "method": "Plane-wave PAW DFT in our DFT code, at the one k-point (¼, ¼, ¼) and at the film's own fixed lattice. r²SCAN found the structures, with the middle of a smooth cutoff at 330 eV in the searches and then at 540 eV. HSE06, DD-PBE0 and HISS are single points at those structures, at 510 eV. DD-PBE0 has 1/ε∞ = 0.248 of exact exchange, by the film's calculated ε∞, and HISS is a double range-separated hybrid. An even number of electrons was relaxed without spin, and then tested for a lower magnetic state in r²SCAN, but in the hybrids only at saddles with a narrow gap. \"HSE06, relaxed\" is no single point, but has each structure converged again in HSE06. At each charge DFT relaxed starting structures about the site, and for a full shell that stayed there a learned potential proposed more. The lowest form at the site was taken, which needn't be the lowest in the cell. Where hops were searched, it then settled, step by step, into any lower minimum that it reaches with its electrons kept, either over less than 0.2 eV or, if that minimum is no hop away, by a way no higher than its lowest hop. Values are for the settled form unless they say otherwise. Only forms with the H on metal were searched, and a hydroxyl beside trapped electrons may lie lower, as one did by 1.1 eV in r²SCAN in a cell of amorphous SnO₂. Further electrons count as the defect's if a metal within 4.2 Å of the H has a good share of them, so their trap may be a new bond beside it. Some starts at −1 moved metals, an O or the H by 1 to 3 Å to make room for one, and how fast such a form arises is unknown. The learned potential followed up only the first round of those starts, and only where that gave a new or lower form. A formation energy has the Fermi level at the conduction edge, counts O from ½O₂ and H from ½H₂ at rest, and has Kumagai and Oba's correction for a charge's images. A level (q/q′) is the Fermi level at which those charges tie. Levels are counted from the same method's conduction edge in the perfect cell, with its atoms at rest, so a negative one is in the gap and a positive one in the band. A hop moves an O or H by over 1.5 Å to another site, or changes what an H is bonded to. It keeps any trapped electrons at every minimum and saddle on its way, and in r²SCAN has a barrier back of at least 0.15 eV. Its barrier is r²SCAN's highest saddle over the start, with no zero-point energy or correction for images. Where it has several, those within 0.1 eV of that one were tested too, and some lower ones, as where its prefactor is large. Its rate adds the waiting time over any of them that lengthens the wait by a quarter or more in some method. An untested one may still be the slowest. A rate is along that one way, and counts no time in any minimum but the start. A hop's end may fall further. A single hop may be undone, so these aren't the activation energies of diffusion. Rates are from harmonic transition-state theory with quantum modes and no thermal expansion, times Skodje and Truhlar's tunnelling factor for a parabolic barrier. A prefactor is one saddle's rate divided by exp(−barrier/kT), so it includes the zero-point energy, which the barrier leaves out. Every method's rate has r²SCAN's prefactor, in which any other mode within 15 cm⁻¹ of zero counts as 15. A site that has no such form, as one that traps nothing, has no value. A hop is a site's lowest of its sort in r²SCAN, even where the defect would sooner ionise. A site has no value where none of that sort was converged, and may have none where its search suggests a lower one, so those that have one needn't be typical. Nor has it one in a method in which the hop is shallow, with a filled level at its start or a counted saddle over the conduction edge or within 0.3 eV of it. Two sites of a cell that give the same values, as where they lead to one form, count once. Each quantity is over the sites that have it in all the methods shown, and a method that lacks over a fifth of its sites isn't shown. Sites are grouped by the metals about the vacant site, the hydroxyl's O or the hydride, and for a level about the O that was taken out.", "film's_making": "The film is modelled by 6 cubic and periodic cells of 150 atoms, with no surface and no hydrogen of their own. They're fully oxidised (In at +3, Y at +3), so no cation dopes them, and they have no carriers. A learned potential cooled each from a melt, at 30 K/ps from 1,900 to 700 K, at no pressure. Its cations began mixed at random, and cells so small can't show whether they would separate. 2 more of this film's cells were dropped for beginning to crystallise. r²SCAN relaxed the cells to zero pressure, though a cube keeps a shear stress, mostly of 1 to 2 GPa, and aged them: it put a vacancy (neutral, and +2) or a proton at each O, or a hydride beside each metal atom, relaxed, undid that and relaxed again, and kept forms that were over 0.04 eV lower with no O–O or metal–metal bond. A wider search can still find lower ones. A sputtered or ALD film isn't made so, and its structure may differ.", "known_errors": {"levels": "A random sample of defects was repeated, across some tens of amorphous oxides of In or Sn with various other cations. At the same structures, 34 r²SCAN levels differed in VASP by 0.03 eV, and 70 formation energies by 0.05 (root mean squares; 2 and 4% of the gap). From each method's conduction edge, 136 levels lay on average 0.53 eV higher in r²SCAN than in the RPA with G₀W₀'s edge, and 0.38 higher in HSE06 (20 and 14% of G₀W₀'s gap). DD-PBE0's and HISS's differed from the RPA's by 2 and 4% of it (root mean squares), though their gaps are 19 and 23% wider. None of those was a one-electron level, or that of a hydroxyl's own search. The following tests are of the same methods in amorphous In–Ga–Zn oxides, and not in this film. At 34 sites r²SCAN's search was repeated with twice the effort and another seed. Of their 60 forms, 49 kept their energy within 0.05 eV. Seven came out lower, by up to 0.4 eV (about 30% of r²SCAN's gap), and four higher, by up to 0.75. Forms in five compositions were relaxed again in cells eight times as large, in r²SCAN at the lower cutoff and with no new search. Some bare vacancies then gave their electrons to the band, and fell by 0.4 to 1.5 eV (30% of r²SCAN's gap or more), so the small cell can hold forms that a film wouldn't. They were all three neutral ones whose filled level lay within 0.3 eV of the conduction edge, three of 13 from there to 0.7, and seven of nine at +1 within 0.6, but none of 13 deeper forms. With electrons kept at the defect, 39 levels moved by 0.05 eV (root mean square; 4% of that gap), and 81 formation energies by 0.06, but 20 others, in which more than five atoms move over 0.5 Å, by 0.18 (15%). Those tests were made before starts that rearrange the film were added at −1. With about twice the starts, that form's energy then stayed within 0.05 eV at 11 of 16 sites, fell at two, by up to 0.7 eV (about half of r²SCAN's gap), and rose at three, by up to 0.5. In cells eight times as large, 20 forms with two electrons trapped beside one H were relaxed again too. Five of the nine whose filled level lay over r²SCAN's conduction edge or within 0.3 eV of it gave them to the band, but none of 11 deeper ones. With their electrons kept, their levels moved by 0.05 eV (root mean square; 3% of r²SCAN's gap).", "hops": "A random sample of defects was repeated, across some tens of amorphous oxides of In or Sn with various other cations. At the same structures, 55 r²SCAN barriers differed in VASP by 0.04 eV (root mean square; 5% of their mean). Against the RPA at the same structures, 227 barriers differed by 14% of their mean in r²SCAN, 8% in HSE06, 7% in DD-PBE0 and 18% in HISS (root mean squares). On average r²SCAN's were 7% lower, and HISS's 7% higher. The following tests are of the same methods in amorphous In–Ga–Zn oxides, and not in this film. At 34 sites r²SCAN's search was repeated with twice the effort and another seed. Of their 50 lowest barriers, 37 stayed within 0.05 eV. The rest moved by a median of 24%, and three several-fold, mostly as the defect began in another form. At the full cutoff and with opposite finite differences, 12 hops' r²SCAN prefactors moved by 0.08 of a decade (root mean square; 20%), but the harmonic approximation itself wasn't tested. Converged again in cells eight times as large, in r²SCAN at the lower cutoff, 61 barriers moved by 0.10 eV (root mean square; 12% of their mean), and most where the defect rearranges the film widely. Nine more had saddles whose filled level lay over r²SCAN's conduction edge or within 0.3 eV of it, and at least four of those ionised. Even with their electrons kept at the defect, the nine fell by 25% on average (17% in HSE06 at those structures), and two by over 75%."}, "lab_check": {"levels": "Nothing that this method gives for defects in this film has been checked against measurements. Against six measured amorphous oxides with Sn or Mg, HSE06's gaps were on average 31% too narrow, and HISS's and DD-PBE0's 12 and 15% off (root mean squares). What follows is of the same method in oxides of In, Ga and Zn alone. We found no measured thermodynamic level or formation energy of this defect in an amorphous film, so those and their trends with composition are unchecked. In crystalline ZnO, r²SCAN makes H on an O site a shallow donor, as is observed. Five of hydrogen's harmonic wavenumbers in crystalline ZnO and In₂O₃ were 5.3% from measured ones in r²SCAN (root mean square, with the stretches' anharmonicity taken out), which just misses our bar of 5%. This defect's two were 8% low and 5% high. HSE06's gap of amorphous InGaZnO₄ is 21% under measured ones, and DD-PBE0's and HISS's are 8 to 9% over.", "hops": "Nothing that this method gives for defects in this film has been checked against measurements. Against six measured amorphous oxides with Sn or Mg, HSE06's gaps were on average 31% too narrow, and HISS's and DD-PBE0's 12 and 15% off (root mean squares). What follows is of the same method in oxides of In, Ga and Zn alone. We found no measured barrier or rate that is known to be this defect's, so these values are unchecked. Models of films' anneals and transistors' drift that were built on like calculations have missed their tests against measurements."}, "density_g/cm³": 6.63, "sites": "6 in 6 cells, each chosen at random, apart from its cell's others", "mean_gap_eV": {"r²SCAN": 1.55, "HSE06": 2.46, "DD-PBE0": 3.14, "HISS": 3.32, "HSE06, relaxed": 2.53}, "sites_that_trap_no_further_electrons_in_r²SCAN,_which_alone_searched_them": 0, "other_sites_by_their_stable_charge_at_the_conduction_edge,_before_any_hop": {"r²SCAN": {"+1": 6}, "HSE06": {"+1": 6}, "DD-PBE0": {"+1": 6}, "HISS": {"+1": 6}, "HSE06, relaxed": {"+1": 5}}, "sites_whose_lowest_way_out_found_in_r²SCAN_is_to_ionise,_by_charge": {"+1": 2}, "the level (+1/−1) from the conduction edge, in eV": {"sites": 5, "mean": {"r²SCAN": 0.83, "HSE06": 0.67, "DD-PBE0": 0.37, "HISS": 0.42, "HSE06, relaxed": 0.64}, "standard_deviation": {"HSE06": 0.2, "DD-PBE0": 0.2, "HISS": 0.22, "HSE06, relaxed": 0.2}, "least": {"r²SCAN": 0.7, "HSE06": 0.53, "DD-PBE0": 0.23, "HISS": 0.22, "HSE06, relaxed": 0.5}, "most": {"r²SCAN": 1.17, "HSE06": 1.02, "DD-PBE0": 0.72, "HISS": 0.78, "HSE06, relaxed": 0.97}, "note": "At 2 of those 5 sites it rests on a form that is shallow in r²SCAN, with a filled level over the conduction edge or within 0.3 eV of it, and half or more of such forms ionised in a larger cell of an In–Ga–Zn oxide."}, "the level (+1/−1) from the conduction edge once each charge has made the most downhill of its lowest few hops, if any, in eV": {"sites": 5, "mean": {"r²SCAN": 0.87, "HSE06": 0.74, "DD-PBE0": 0.44, "HISS": 0.48, "HSE06, relaxed": 0.71}, "standard_deviation": {"HSE06": 0.2, "DD-PBE0": 0.2, "HSE06, relaxed": 0.2}, "least": {"r²SCAN": 0.7, "HSE06": 0.56, "DD-PBE0": 0.25, "HISS": 0.3, "HSE06, relaxed": 0.52}, "most": {"r²SCAN": 1.17, "HSE06": 1.02, "DD-PBE0": 0.72, "HISS": 0.78, "HSE06, relaxed": 0.97}, "note": "At 2 of those 5 sites it rests on a form that is shallow in r²SCAN, with a filled level over the conduction edge or within 0.3 eV of it, and half or more of such forms ionised in a larger cell of an In–Ga–Zn oxide."}, "the formation energy at charge +1, in eV": {"sites": 6, "mean": {"r²SCAN": 3.26, "HSE06": 3.22, "DD-PBE0": 3.53, "HISS": 3.85, "HSE06, relaxed": 3.24}, "standard_deviation": {"r²SCAN": 0.14, "HSE06": 0.22, "DD-PBE0": 0.22, "HISS": 0.31, "HSE06, relaxed": 0.21}, "least": {"r²SCAN": 3.04, "HSE06": 2.87, "DD-PBE0": 3.19, "HISS": 3.36, "HSE06, relaxed": 2.92}, "most": {"r²SCAN": 3.42, "HSE06": 3.48, "DD-PBE0": 3.79, "HISS": 4.25, "HSE06, relaxed": 3.5}}, "the formation energy at charge −1, in eV": {"sites": 5, "mean": {"r²SCAN": 4.96, "HSE06": 4.64, "DD-PBE0": 4.34, "HISS": 4.78, "HSE06, relaxed": 4.59}, "standard_deviation": {"r²SCAN": 0.29, "HSE06": 0.28, "DD-PBE0": 0.28, "HISS": 0.31, "HSE06, relaxed": 0.28}, "least": {"r²SCAN": 4.74, "HSE06": 4.41, "DD-PBE0": 4.12, "HISS": 4.44, "HSE06, relaxed": 4.36}, "most": {"r²SCAN": 5.47, "HSE06": 5.09, "DD-PBE0": 4.8, "HISS": 5.23, "HSE06, relaxed": 5.03}, "note": "At 2 of those 5 sites it rests on a form that is shallow in r²SCAN, with a filled level over the conduction edge or within 0.3 eV of it, and half or more of such forms ionised in a larger cell of an In–Ga–Zn oxide."}, "the trapped electrons' Kohn–Sham level, where it's the highest filled one, at charge −1, from the conduction edge, in eV": {"sites": 5, "mean": {"r²SCAN": -0.29, "HSE06": -0.8, "DD-PBE0": -1.44, "HISS": -1.27, "HSE06, relaxed": -0.88}, "standard_deviation": {"r²SCAN": 0.24, "HSE06": 0.28, "DD-PBE0": 0.29, "HISS": 0.33, "HSE06, relaxed": 0.21}, "least": {"r²SCAN": -0.62, "HSE06": -1.2, "DD-PBE0": -1.86, "HISS": -1.76, "HSE06, relaxed": -1.15}, "most": {"r²SCAN": -0.06, "HSE06": -0.51, "DD-PBE0": -1.15, "HISS": -0.94, "HSE06, relaxed": -0.66}, "note": "It leaves out any site whose level is buried in the valence band in one of these methods, and so may be too shallow. At 2 of those 5 sites it rests on a form that is shallow in r²SCAN, with a filled level over the conduction edge or within 0.3 eV of it, and half or more of such forms ionised in a larger cell of an In–Ga–Zn oxide."}, "the energy of filling the same site's vacancy from H₂, from charge 0 to +1, for each H and with electrons at the conduction edge, in eV": {"sites": 4, "mean": {"r²SCAN": -0.57, "HSE06": -0.38, "DD-PBE0": -0.09}, "standard_deviation": {"r²SCAN": 0.41, "HSE06": 0.39, "DD-PBE0": 0.39, "HISS": 0.41}, "least": {"r²SCAN": -1.14, "HSE06": -0.89, "DD-PBE0": -0.6, "HISS": -0.77}, "most": {"HSE06": 0.04, "DD-PBE0": 0.33, "HISS": 0.21}}, "the energy of filling the same site's vacancy from H₂, from charge +2 to +1, for each H and with electrons at the conduction edge, in eV": {"sites": 4, "mean": {"r²SCAN": 0.02, "HSE06": -0.11, "DD-PBE0": -0.42, "HISS": -0.52, "HSE06, relaxed": -0.14}, "standard_deviation": {"r²SCAN": 0.25, "HSE06": 0.25, "DD-PBE0": 0.25, "HISS": 0.27, "HSE06, relaxed": 0.25}, "least": {"r²SCAN": -0.31, "HSE06": -0.39, "DD-PBE0": -0.71, "HISS": -0.82, "HSE06, relaxed": -0.43}}, "the barrier of the lowest hop found at charge +1 (from H on metal to a hydroxyl), in eV": {"sites": 6, "mean": {"r²SCAN": 1.16, "HSE06": 1.16, "DD-PBE0": 1.17, "HISS": 1.33, "HSE06, relaxed": 1.15}, "standard_deviation": {"r²SCAN": 0.45, "HSE06": 0.39, "DD-PBE0": 0.39, "HISS": 0.36, "HSE06, relaxed": 0.38}, "least": {"r²SCAN": 0.51, "HSE06": 0.58, "DD-PBE0": 0.59, "HISS": 0.8, "HSE06, relaxed": 0.57}, "most": {"r²SCAN": 1.64, "HSE06": 1.59, "DD-PBE0": 1.6, "HISS": 1.8, "HSE06, relaxed": 1.59}, "note": "In r²SCAN the defect would probably ionise first at 2 of them."}, "log10 of the rate per second of the lowest hop found at charge +1 (from H on metal to a hydroxyl), at 100 °C": {"sites": 6, "mean": {"r²SCAN": -1.5, "HSE06": -1.5, "DD-PBE0": -1.6, "HISS": -3.7, "HSE06, relaxed": -1.4}, "standard_deviation": {"r²SCAN": 6.5, "HSE06": 5.6, "DD-PBE0": 5.7, "HISS": 5.2, "HSE06, relaxed": 5.6}}, "log10 of the rate per second of the lowest hop found at charge +1 (from H on metal to a hydroxyl), at 250 °C": {"sites": 6, "mean": {"r²SCAN": 2.7, "HSE06": 2.7, "DD-PBE0": 2.6, "HISS": 1.1, "HSE06, relaxed": 2.8}, "standard_deviation": {"r²SCAN": 4.7, "HSE06": 4.1, "DD-PBE0": 4.1, "HISS": 3.8, "HSE06, relaxed": 4.1}}, "log10 of the rate per second of the lowest hop found at charge +1 (from H on metal to a hydroxyl), at 400 °C": {"sites": 6, "mean": {"r²SCAN": 5.1, "HSE06": 5.1, "DD-PBE0": 5.0, "HISS": 3.8, "HSE06, relaxed": 5.1}, "standard_deviation": {"r²SCAN": 3.7, "HSE06": 3.2, "DD-PBE0": 3.3, "HISS": 3.0, "HSE06, relaxed": 3.2}}, "the barrier of the lowest hop found at charge +1 (H moves among the metals), in eV": {"sites": 4, "mean": {"r²SCAN": 1.35, "HSE06": 1.33, "DD-PBE0": 1.33, "HISS": 1.39, "HSE06, relaxed": 1.33}, "standard_deviation": {"r²SCAN": 0.75, "HSE06": 0.74, "DD-PBE0": 0.74, "HISS": 0.77, "HSE06, relaxed": 0.73}, "least": {"r²SCAN": 0.55, "HSE06": 0.51, "DD-PBE0": 0.51, "HISS": 0.47, "HSE06, relaxed": 0.5}, "most": {"r²SCAN": 2.11, "HSE06": 2.04, "DD-PBE0": 2.05, "HISS": 2.08, "HSE06, relaxed": 2.04}, "note": "In r²SCAN the defect would probably ionise first at 2 of them."}, "log10 of the rate per second of the lowest hop found at charge +1 (H moves among the metals), at 100 °C": {"sites": 4, "mean": {"r²SCAN": -4.8, "HSE06": -4.5, "DD-PBE0": -4.6, "HISS": -5.3, "HSE06, relaxed": -4.5}, "standard_deviation": {"r²SCAN": 10.1, "HSE06": 9.8, "DD-PBE0": 9.9, "HISS": 10.3, "HSE06, relaxed": 9.8}}, "log10 of the rate per second of the lowest hop found at charge +1 (H moves among the metals), at 250 °C": {"sites": 4, "mean": {"r²SCAN": 0.4, "HSE06": 0.6, "DD-PBE0": 0.6, "HISS": 0.1, "HSE06, relaxed": 0.6}, "standard_deviation": {"r²SCAN": 7.2, "HSE06": 6.9, "DD-PBE0": 7.0, "HISS": 7.2, "HSE06, relaxed": 6.9}}, "log10 of the rate per second of the lowest hop found at charge +1 (H moves among the metals), at 400 °C": {"sites": 4, "mean": {"r²SCAN": 3.3, "HSE06": 3.5, "DD-PBE0": 3.5, "HISS": 3.1, "HSE06, relaxed": 3.5}, "standard_deviation": {"r²SCAN": 5.5, "HSE06": 5.4, "DD-PBE0": 5.4, "HISS": 5.6, "HSE06, relaxed": 5.3}}}